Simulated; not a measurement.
{"material": "GdSi on CdSe(000-1)", "family": "semiconductors under one contact", "design": {"semiconductor": "CdSe", "face": "(000-1)", "contact": "GdSi"}, "name": "GdSi on CdSe(000-1)", "semiconductor": "CdSe", "semiconductor_face": "(000-1)", "contact": "GdSi", "contact_structure": "FeB type", "contact_space_group": "Pnma", "spin": "none, so any magnetic order is left out", "terminating_element": null, "segregated_element": null, "method": "Periodic cells of alternating semiconductor and contact, each with two interfaces and its own orientation of the contact, which takes the strain. The learned potential PET-MAD chose each cell's endings and arrangement. Our DFT code then relaxed all but the semiconductor's middle in r²SCAN (PAW, 480 eV). A barrier joins r²SCAN's Fermi level to the bulk's HSE06 band edges through the electrostatic potential in that middle, with spin–orbit coupling in the valence edge. It is the named face's, and the interface energy is the mean of that face's and the opposite one's. The interface energy is against the bulk semiconductor and the strained contact, whose strain energy is the learned potential's, at the chemical potentials given, which are in the middle of any range that is left free, and against the pure element for any added atoms. That with no reservoir has each cell at the potentials that favour it least, of those that the two crystals allow. A relaxation has settled once its forces are under 0.12 eV/Å and the next step promises under 0.03 eV, or once they are under 0.35 eV/Å and two steps have gained under 0.03 eV.", "check_against_measurements": {"summary": "The calculated electron barriers were compared with 84 published values, for cleanly laid metals and a few silicides on 16 semiconductors, and their difference between two semiconductors under one contact was 0.42 eV off (root mean square), or 0.38 eV without two partly finished cases. Diamond, SiC, GaN and ZnO were then set aside, as their barriers had been 0.6 to 1.2 eV off in separate checks of changing the contact, and on the other eleven it was 0.30 eV off, against 0.58 eV for predicting none, with barriers that were 0.16 eV too low on average, and nearly 0.4 eV on ZnS, ZnTe and CdTe. The difference between two contacts on one III–V crystal was worse than predicting none, and so was that between two nitrides or other such compounds on Si or Ge. On Ge, counting a later comparison, six of the seven contacts that were calculated under 0.35 eV measure 0.49 to 0.60. The ordered alloys, InAs, GaSb, AlSb, AlP, BP, BAs, BeTe, CdSe, the polar faces of CdS, compound contacts on any of these but Si and Ge, hole barriers, interface energies and the effect of changing the face are unchecked.", "properties": {"electron barrier": {"bar": "missed, with an error in a change of 0.42 eV, against a bar of 0.40 and 1.50 for predicting no change, once two partly finished cases are counted", "least_change_taken_as_resolved": "0.45 eV"}}, "failed": {"a barrier's change between two contacts on one III–V crystal": "an error in a change of 0.22 eV, against a bar of 0.40 and 0.17 for predicting no change", "a barrier's change between two nitrides or other such compounds on Si or Ge": "an error in a change of 0.36 eV, against a bar of 0.40 and 0.26 for predicting no change"}}, "known_limit": "Where our DFT code holds a lanthanide's 4f shell in the core, it uses pslibrary's PAW files with an added f projector. That projector was set by agreement with VASP, so a repeat in VASP isn't wholly independent.", "notes": ["on this polar face the barrier is rough, as the potential's slope in the semiconductor's middle is followed in a straight line to the face", "the 4f electrons of Gd are held in the core, as for a trivalent atom", "every interface is clean and at 0 K; the search lets the outer 3 to 4 Å of each crystal mix, which for a reactive metal can take up most or all of the contact, as that may be only 11 Å thick", "the search is short and can miss the lowest arrangement, and the barriers have no image lowering or band bending", "the k-mesh is shifted to leave out the zone's centre, so states at a band's very edge aren't sampled; a negative barrier means that the Fermi level lies in the band, and its size is rough", "VASP supplied the band edges' small steps from the k-mesh to the true extrema, and the spin–orbit shift", "the learned potential was given Y in place of Gd", "the search could add or remove outer atoms, so the element that meets the contact needn't be the one that usually ends this face"], "caution": "Some of these results are doubtful; see the notes after them.", "electron_barrier_eV": -0.1, "hole_barrier_eV": 1.51, "hse06_band_gap_eV": 1.41, "interface_energy_J_per_m2": -0.86, "interface_energy_with_no_reservoir_J_per_m2": 0.54, "values_are": "means over the cells", "cells_without_a_result": 0, "barrier_standard_error_eV": 0.14, "barrier_standard_error_is": "from the 0.14 eV by which such a contact's cells usually scatter", "chemical_potentials_against_the_elements_eV": {"Cd": -0.76, "Se": -0.76, "Gd": -0.91, "Si": -0.91}, "cells": [{"contact_face": "(100)", "contact_strains_percent": [-2.5, -5.6], "area_angstrom2": 81.8, "formula": "Cd35Gd33Se43Si24", "electron_barrier_eV": -0.1, "hole_barrier_eV": 1.51, "interface_energy_J_per_m2": -0.86, "rough_electron_barrier_at_the_opposite_face_eV": 0.4, "k_mesh": [4, 4, 1], "largest_force_eV_per_angstrom": 0.095, "relaxation_settled": true, "thickest_mixed_layer_angstrom": 2.1, "contact_atoms": 57, "contact_atoms_over_3.6_angstrom_from_the_semiconductors": 40, "structure_from_the_learned_potential": {"lattice_angstrom": [[6.519, 3.764, 0.0], [-8.692, 7.528, 0.0], [-5.1, 2.816, 42.255]], "species": ["Si", "Si", "Si", "Si", "Si", "Si", "Si", "Si", "Gd", "Gd", "Gd", "Gd", "Gd", "Gd", "Gd", "Gd", "Se", "Se", "Se", "Se", "Se", "Se", "Se", "Cd", "Cd", "Cd", "Cd", "Cd", "Se", "Se", "Se", "Se", "Se", "Cd", "Cd", "Cd", "Cd", "Cd", "Se", "Se", "Se", "Se", "Se", "Cd", "Cd", "Cd", "Cd", "Cd", "Se", "Se", "Se", "Se", "Se", "Cd", "Cd", "Cd", "Cd", "Cd", "Se", "Se", "Se", "Se", "Se", "Cd", "Cd", "Cd", "Cd", "Cd", "Se", "Se", "Se", "Se", "Se", "Cd", "Cd", "Cd", "Cd", "Cd", "Se", "Se", "Se", "Se", "Se", "Cd", "Cd", "Cd", "Cd", "Gd", "Se", "Se", "Se", "Cd", "Se", "Se", "Se", "Gd", "Gd", "Gd", "Gd", "Gd", "Gd", "Gd", "Gd", "Si", "Si", "Si", "Si", "Si", "Si", "Si", "Si", "Gd", "Gd", "Gd", "Gd", "Gd", "Gd", "Gd", "Gd", "Si", "Si", "Si", "Si", "Si", "Si", "Si", "Si", "Gd", "Gd", "Gd", "Gd", "Gd", "Gd", "Gd", "Gd"], "cartesian_positions_angstrom": [[-1.325, 7.093, -16.583], [-4.567, 5.247, -16.567], [4.635, 4.229, -16.524], [1.506, 2.467, -16.462], [-0.922, 2.648, -15.873], [-0.366, 9.185, -15.882], [2.372, 4.589, -15.826], [-3.646, 7.412, -15.812], [-8.151, 7.765, -15.12], [-2.246, 4.96, -14.899], [1.025, 6.831, -14.891], [3.79, 2.186, -14.444], [0.643, 3.496, -13.478], [-5.275, 6.236, -13.464], [4.061, 5.422, -13.37], [-1.926, 8.226, -13.361], [-0.584, 5.859, -12.831], [-3.838, 3.988, -12.822], [-2.702, 10.922, -12.837], [2.756, 3.52, -11.896], [-4.218, 8.064, -11.885], [-0.345, 9.251, -11.337], [-0.793, 2.504, -11.307], [-2.036, 3.673, -9.232], [0.003, 7.69, -9.205], [0.018, 0.061, -9.727], [-4.327, 7.57, -9.164], [2.186, 3.733, -9.166], [2.102, 1.201, -8.456], [-4.196, 5.025, -8.45], [-2.225, 8.929, -8.383], [4.389, 4.911, -8.373], [0.061, 5.139, -8.454], [2.173, 1.255, -5.757], [-4.346, 5.018, -5.757], [-2.173, 8.782, -5.757], [4.346, 5.018, -5.757], [0.0, 5.018, -5.757], [-4.346, 7.528, -4.877], [-2.173, 3.764, -4.877], [0.0, 7.528, -4.877], [0.0, 0.0, -4.877], [2.173, 3.764, -4.877], [-4.346, 7.528, -2.212], [-2.173, 3.764, -2.212], [0.0, 7.528, -2.212], [0.0, 0.0, -2.212], [2.173, 3.764, -2.212], [2.173, 1.255, -1.332], [-4.346, 5.018, -1.332], [-2.173, 8.782, -1.332], [4.346, 5.018, -1.332], [0.0, 5.018, -1.332], [2.173, 1.255, 1.332], [-4.346, 5.018, 1.332], [-2.173, 8.782, 1.332], [4.346, 5.018, 1.332], [0.0, 5.018, 1.332], [-4.346, 7.528, 2.212], [-2.173, 3.764, 2.212], [0.0, 7.528, 2.212], [0.0, 0.0, 2.212], [2.173, 3.764, 2.212], [-4.346, 7.528, 4.877], [-2.173, 3.764, 4.877], [0.0, 7.528, 4.877], [0.0, 0.0, 4.877], [2.173, 3.764, 4.877], [2.173, 1.255, 5.757], [-4.346, 5.018, 5.757], [-2.173, 8.782, 5.757], [4.346, 5.018, 5.757], [0.0, 5.018, 5.757], [2.096, 1.104, 8.398], [-4.245, 4.977, 8.411], [-2.303, 8.885, 8.418], [4.416, 5.044, 8.386], [-0.012, 4.995, 8.378], [2.204, 3.679, 9.023], [-0.024, 7.573, 9.071], [-4.382, 7.506, 9.375], [6.46, 3.768, 9.525], [-2.118, 3.745, 9.557], [0.982, 6.756, 11.322], [2.48, 4.458, 11.531], [-4.639, 8.12, 11.916], [5.457, 4.036, 12.127], [-2.478, 3.337, 12.395], [2.126, 2.23, 12.935], [-3.938, 5.565, 13.018], [-0.758, 7.368, 13.185], [-2.717, 9.139, 13.727], [-0.69, 3.914, 14.464], [2.515, 5.812, 14.534], [-6.757, 6.774, 14.6], [3.824, 3.396, 15.042], [1.092, 8.164, 15.172], [-2.138, 6.223, 15.232], [0.591, 1.533, 15.25], [-5.038, 7.651, 16.592], [0.906, 4.816, 16.6], [-2.347, 2.927, 16.605], [-1.835, 9.525, 16.687], [2.323, 2.397, 17.496], [5.512, 4.277, 17.52], [-3.697, 5.196, 17.533], [-0.407, 7.098, 17.539], [-0.015, 2.644, 18.243], [-2.741, 7.328, 18.251], [3.22, 4.535, 18.255], [-5.994, 5.493, 18.27], [1.9, 6.839, 19.407], [-7.336, 7.789, 19.39], [-1.359, 4.958, 19.403], [-4.081, 9.658, 19.408], [1.629, 3.546, 20.51], [-1.085, 8.252, 20.505], [-1.633, 1.667, 20.504], [-4.342, 6.365, 20.519], [0.239, 5.971, 21.683], [-2.477, 10.67, 21.671], [-3.031, 4.079, 21.685], [-5.746, 8.78, 21.673], [2.575, 5.676, 22.284], [-6.657, 6.61, 22.281], [-0.692, 3.802, 22.277], [-3.406, 8.506, 22.274], [1.192, 8.085, 23.504], [0.622, 1.512, 23.436], [-2.088, 6.224, 23.435], [3.889, 3.385, 23.435], [0.88, 4.786, 24.548], [-1.808, 9.505, 24.537], [-2.336, 2.942, 24.558], [-5.062, 7.614, 24.552]]}, "structure_relaxed_in_r2scan": {"lattice_angstrom": [[6.519, 3.764, 0.0], [-8.692, 7.528, 0.0], [-5.101, 2.802, 42.506]], "species": ["Si", "Si", "Si", "Si", "Si", "Si", "Si", "Si", "Gd", "Gd", "Gd", "Gd", "Gd", "Gd", "Gd", "Gd", "Se", "Se", "Se", "Se", "Se", "Se", "Se", "Cd", "Cd", "Cd", "Cd", "Cd", "Se", "Se", "Se", "Se", "Se", "Cd", "Cd", "Cd", "Cd", "Cd", "Se", "Se", "Se", "Se", "Se", "Cd", "Cd", "Cd", "Cd", "Cd", "Se", "Se", "Se", "Se", "Se", "Cd", "Cd", "Cd", "Cd", "Cd", "Se", "Se", "Se", "Se", "Se", "Cd", "Cd", "Cd", "Cd", "Cd", "Se", "Se", "Se", "Se", "Se", "Cd", "Cd", "Cd", "Cd", "Cd", "Se", "Se", "Se", "Se", "Se", "Cd", "Cd", "Cd", "Cd", "Gd", "Se", "Se", "Se", "Cd", "Se", "Se", "Se", "Gd", "Gd", "Gd", "Gd", "Gd", "Gd", "Gd", "Gd", "Si", "Si", "Si", "Si", "Si", "Si", "Si", "Si", "Gd", "Gd", "Gd", "Gd", "Gd", "Gd", "Gd", "Gd", "Si", "Si", "Si", "Si", "Si", "Si", "Si", "Si", "Gd", "Gd", "Gd", "Gd", "Gd", "Gd", "Gd", "Gd"], "cartesian_positions_angstrom": [[-1.325, 7.085, -16.646], [-4.554, 5.234, -16.64], [4.657, 4.218, -16.598], [1.499, 2.471, -16.556], [-0.9, 2.642, -15.967], [-0.353, 9.176, -15.976], [2.395, 4.57, -15.869], [-3.649, 7.408, -15.867], [-8.124, 7.768, -15.162], [-2.238, 4.947, -14.934], [1.034, 6.817, -14.929], [3.808, 2.19, -14.509], [0.637, 3.444, -13.454], [-5.292, 6.224, -13.456], [4.041, 5.389, -13.36], [-1.943, 8.205, -13.358], [-0.55, 5.842, -12.812], [-3.825, 4.014, -12.794], [-2.611, 10.981, -12.819], [2.791, 3.486, -11.852], [-4.232, 8.121, -11.878], [-0.327, 9.234, -11.298], [-0.795, 2.533, -11.252], [-2.064, 3.672, -9.211], [-0.017, 7.679, -9.189], [-0.01, 0.073, -9.702], [-4.345, 7.567, -9.179], [2.159, 3.724, -9.18], [2.088, 1.193, -8.439], [-4.205, 5.022, -8.433], [-2.249, 8.928, -8.366], [4.358, 4.902, -8.348], [0.047, 5.144, -8.433], [2.173, 1.255, -5.757], [-4.346, 5.018, -5.757], [-2.173, 8.782, -5.757], [4.346, 5.018, -5.757], [0.0, 5.018, -5.757], [-4.346, 7.528, -4.877], [-2.173, 3.764, -4.877], [0.0, 7.528, -4.877], [0.0, 0.0, -4.877], [2.173, 3.764, -4.877], [-4.346, 7.528, -2.212], [-2.173, 3.764, -2.212], [0.0, 7.528, -2.212], [0.0, 0.0, -2.212], [2.173, 3.764, -2.212], [2.173, 1.255, -1.332], [-4.346, 5.018, -1.332], [-2.173, 8.782, -1.332], [4.346, 5.018, -1.332], [0.0, 5.018, -1.332], [2.173, 1.255, 1.332], [-4.346, 5.018, 1.332], [-2.173, 8.782, 1.332], [4.346, 5.018, 1.332], [0.0, 5.018, 1.332], [-4.346, 7.528, 2.212], [-2.173, 3.764, 2.212], [0.0, 7.528, 2.212], [0.0, 0.0, 2.212], [2.173, 3.764, 2.212], [-4.346, 7.528, 4.877], [-2.173, 3.764, 4.877], [0.0, 7.528, 4.877], [0.0, 0.0, 4.877], [2.173, 3.764, 4.877], [2.173, 1.255, 5.757], [-4.346, 5.018, 5.757], [-2.173, 8.782, 5.757], [4.346, 5.018, 5.757], [0.0, 5.018, 5.757], [2.099, 1.136, 8.401], [-4.242, 4.988, 8.406], [-2.282, 8.894, 8.424], [4.414, 5.053, 8.39], [-0.001, 5.02, 8.384], [2.201, 3.699, 9.003], [-0.017, 7.589, 9.041], [-4.38, 7.514, 9.315], [6.466, 3.779, 9.505], [-2.105, 3.763, 9.499], [1.059, 6.816, 11.305], [2.519, 4.474, 11.536], [-4.646, 8.122, 11.868], [5.464, 3.926, 12.096], [-2.426, 3.347, 12.36], [2.089, 2.188, 12.814], [-3.956, 5.568, 12.943], [-0.786, 7.319, 13.066], [-2.735, 9.041, 13.714], [-0.691, 3.943, 14.44], [2.51, 5.805, 14.47], [-6.833, 6.76, 14.509], [3.812, 3.377, 15.004], [1.059, 8.149, 15.111], [-2.151, 6.236, 15.22], [0.612, 1.568, 15.229], [-5.028, 7.655, 16.493], [0.916, 4.829, 16.589], [-2.353, 2.935, 16.575], [-1.867, 9.523, 16.663], [2.326, 2.385, 17.533], [5.517, 4.297, 17.563], [-3.706, 5.201, 17.568], [-0.42, 7.098, 17.57], [-0.013, 2.65, 18.236], [-2.749, 7.326, 18.261], [3.224, 4.542, 18.257], [-6.006, 5.494, 18.241], [1.892, 6.843, 19.46], [-7.333, 7.787, 19.432], [-1.354, 4.96, 19.461], [-4.077, 9.655, 19.452], [1.633, 3.542, 20.552], [-1.086, 8.248, 20.544], [-1.626, 1.663, 20.54], [-4.348, 6.36, 20.554], [0.234, 5.975, 21.769], [-2.485, 10.677, 21.758], [-3.035, 4.082, 21.769], [-5.751, 8.777, 21.76], [2.577, 5.672, 22.362], [-6.66, 6.602, 22.351], [-0.691, 3.8, 22.346], [-3.401, 8.499, 22.342], [1.186, 8.096, 23.608], [0.617, 1.512, 23.568], [-2.093, 6.219, 23.564], [3.878, 3.384, 23.559], [0.881, 4.771, 24.66], [-1.8, 9.493, 24.652], [-2.328, 2.935, 24.682], [-5.059, 7.609, 24.656]]}}], "notes_on_the_results": {"notes": ["in cell 1 the two interfaces together are rich in the semiconductor's anions, as the search could choose among a face's endings and add atoms; a real contact with fewer to draw on could have another barrier", "at electron barriers under 0.16 eV the Fermi level is inside r²SCAN's own conduction band, whose electrons may hold the barrier up", "in its cell the two crystals have mixed, so the interface isn't abrupt: the barrier there is that of the mixed layer found, and not of the contact's own crystal and face, and the interface energy includes the heat of that reaction, as far as this thin cell and short search let it go", "the search could add or remove atoms at the chemical potentials given, as if from a reservoir, and the interface energy includes what that gained; had the two crystals been their only source, with pure elements left over, the same cells would give 0.54 J/m², or less if those elements reacted in turn", "the calculated gap is 0.2 to 0.4 eV narrower than the measured one"]}, "run_times": ["structure search with the learned potential PET-MAD (135 atoms): 849 s on 16 vCPUs (AMD EPYC).", "r²SCAN relaxation in our DFT code (135 atoms): 799 s on 16 vCPUs (AMD EPYC).", "r²SCAN single point in our DFT code (135 atoms): 394 s on 60 vCPUs (AMD EPYC)."]}